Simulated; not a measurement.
{"formula": "YMn2S4", "space_group": "P-1", "property": "altermagnetism and spin splitting", "method": {"name": "r²SCAN", "program": "dft", "known_error": "Its classing of a given order agreed with a second analysis for all 137 antiferromagnets in our tests, so it is as sure as the calculated order and structure."}, "notes": ["The remaining notes are on the crystal's structure and ground state.", "r²SCAN can choose the wrong magnetic order, or give one to a crystal that really has none."], "caution": "The crystal's structure or ground state is in some doubt; see the notes after the results.", "structure": {"cell": {"a": 7.371, "b": 7.604, "c": 12.951, "alpha": 87.54, "beta": 73.65, "gamma": 61.4}, "sites": [["Y", "1a", 0, 0, 0], ["Y", "1g", 0, 0.5, 0.5], ["Y", "2i", 0.4996, 0.249, 0.2499], ["Mn", "2i", 0.0005, 0.2506, 0.2493], ["Mn", "2i", 0.0001, 0.7491, 0.2513], ["Mn", "2i", 0.3711, 0.8142, 0.436], ["Mn", "2i", 0.3727, 0.3135, 0.9354], ["S", "2i", 0.216, 0.1421, 0.3727], ["S", "2i", 0.2183, 0.6424, 0.8724], ["S", "2i", 0.2223, 0.8743, 0.6316], ["S", "2i", 0.2231, 0.3722, 0.1308], ["S", "2i", 0.2374, 0.3657, 0.6386], ["S", "2i", 0.2367, 0.8671, 0.1392], ["S", "2i", 0.2435, 0.1279, 0.8585], ["S", "2i", 0.245, 0.626, 0.3578]], "relaxed_in": "r²SCAN", "starting_structure": "a calculated one from the Materials Project"}, "values": {"is_altermagnet": false, "largest_spin_moment_within_a_sphere_μB": 4.17, "best_other_order_less_best_altermagnet_meV_per_magnetic_atom": -19}, "ground_state": {"method": "r²SCAN", "program": "dft", "energy_above_hull_meV_per_atom": 76, "magnetic_order": "antiferromagnetic"}, "notes_on_the_results": {"notes": ["In the calculated order, spins are parallel out to 3.79 Å, and opposed in all of the Mn1–Mn2 pairs at 3.81 Å and in all of the Mn2–Mn3 pairs at 4.30 Å. An element's sites are numbered as they come in the structure. The real crystal's pattern can be another.", "It isn't an altermagnet, since a translation takes one spin's atoms to the other's, which makes the two spins' bands the same at every k-point. Of the orders that were searched, the best altermagnet lies 19 meV per Mn higher. That compares the best order of each sort on the structure and k-points of the search's rougher runs, and so leaves out what each gains by relaxing.", "The remaining notes are on the crystal's structure and ground state.", "The crystal's structure is within 0.1 Å of space group C2/c.", "The crystal's relaxation began in space group Imma with 14 atoms in the primitive cell, and didn't keep that symmetry.", "Another structure of this formula, one from the Materials Project in space group Imma, lies 9 meV per atom below the crystal.", "Against the structure on which the magnetic orders were first compared, the lowest one's relaxation strains the crystal by up to 3.8% and shifts atoms by up to 0.13 Å.", "Without a U, the gap in r²SCAN of a compound with moments on an open d shell can be several times too narrow."]}}